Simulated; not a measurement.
{"formula": "Ca2ZrTiSi2O10", "space_group": "P-1", "property": "point defect", "of": {"defect": "N on O's site", "site": ["O", "2i", 0.3894, 0.2396, 0.5691]}, "method": {"name": "HSE06 supercell at one k-point, with the atoms held where r²SCAN left them after a search in PBEsol, and corrected for its size", "program": "VASP 6.6.1, with our DFT code for the band gap and the permittivities, and pydefect 0.10.1 for the correction"}, "notes": ["Only the nearest neighbours are listed, so longer bonds may be left out.", "The remaining notes are on the crystal's structure and ground state.", "In a wide-gap oxide of Ti, V, Nb, Ta, Mo or W, the gap in r²SCAN is typically 0 to 15% below the measured edge of absorption, by our tests."], "caution": "Some of these results are doubtful; see the notes after them.", "values": {"host_band_gap_eV": 5.01, "stable_charges": [3, 2, 1, -1], "transition_levels": [{"charges": "+3/+2", "above_valence_band_eV": 0.69, "below_conduction_band_eV": 4.32}, {"charges": "+2/+1", "above_valence_band_eV": 1.95, "below_conduction_band_eV": 3.07}, {"charges": "+1/-1", "above_valence_band_eV": 2.32, "below_conduction_band_eV": 2.69}]}, "structure": {"cell": {"a": 5.415, "b": 5.583, "c": 7.252, "alpha": 104.26, "beta": 102.65, "gamma": 106.41}, "sites": [["Ca", "2i", 0.3373, 0.6684, 0.7041], ["Zr", "1a", 0, 0, 0], ["Ti", "1b", 0, 0, 0.5], ["Si", "2i", 0.323, 0.6858, 0.2556], ["O", "2i", 0.0876, 0.9294, 0.7379], ["O", "2i", 0.0943, 0.6815, 0.3733], ["O", "2i", 0.2724, 0.3915, 0.1113], ["O", "2i", 0.323, 0.8888, 0.1289], ["O", "2i", 0.3894, 0.2396, 0.5691]], "relaxed_in": "r²SCAN", "starting_structure": "a calculated one from the Materials Project"}, "ground_state": {"method": "r²SCAN", "program": "our DFT code", "energy_above_hull_meV_per_atom": 10, "magnetic_order": "none"}, "notes_on_the_results": {"notes": ["Charges from +3 to −1 were calculated, in a supercell of 80 atoms whose images lie 10.2 Å apart. There, at one mean-value k-point, away from Γ, VASP relaxed 18 defect structures with PBEsol, and then, with r²SCAN, the best at each charge that the defect held. A relaxation stops, often at its first step in the second functional, once it is predicted to gain under 4 meV more in the first or 8 meV in the second, and that gain is counted. One that runs out of steps may have up to 50 meV left. The size correction (after Kumagai and Oba) uses a static permittivity of 12 to 28 by axis. Of three sites it is on the one that is lowest at a charge of −1, by 0.38 and 0.59 eV in PBEsol. Its other charges were started only there, and on another site its levels may differ. Of the five sites that O has, only three were calculated.", "VASP then ran HSE06 on five of the defect's structures and on the perfect cell, with the atoms held. Those are the states that were stable in r²SCAN or might become so, and the hybrid hasn't tested any other charge. The valence-band top is the perfect cell's highest level, moved by r²SCAN's step from its k-point to the true top, and the gap of 5.0 eV is HSE06's by our DFT code.", "As the Fermi level rises through the gap, the defect's charge goes from +3 to +2, then +1, then −1. (+3/+2) lies 0.69 eV above the valence-band top and 4.32 eV below the conduction-band bottom. (+2/+1) lies 1.95 eV above the valence-band top and 3.07 eV below the conduction-band bottom. (+1/−1) lies 2.32 eV above the valence-band top and 2.69 eV below the conduction-band bottom. It takes more than one electron at once (negative U), and there the charge 0 lies 0.30 eV higher.", "Counting from the valence-band top, the study from r²SCAN's energies, in the same gap, has (+3/+2) at 0.42 eV; (+2/+1) at 1.92 eV; (+1/−1) at 2.18 eV.", "At a charge of −1, it has 1 Si at 1.70 Å, 1 Ti at 1.85 Å and 1 Ca at 2.48 Å, where O had 1 Si at 1.65 Å, 1 Ti at 2.02 Å and 1 Ca at 2.47 Å. At a charge of +1, it has 1 O at 1.49 Å, 1 Si at 1.75 Å, 1 Ti at 1.93 Å and 1 Ca at 2.66 Å, where O had 1 Si at 1.65 Å, 1 Ti at 2.02 Å and 1 Ca at 2.47 Å, and lies 0.9 Å off the site. At a charge of +2, with one unpaired electron and 87% of the atoms' spin on one N and one O, it has 1 O at 1.36 Å, 1 Si at 1.82 Å and 1 Ti at 2.05 Å, where O had 1 Si at 1.65 Å, 1 Ti at 2.02 Å and 1 Ca at 2.47 Å (of which 1 Ca is now 2.79 Å away), and lies 0.9 Å off the site. At a charge of +3, it has 2 O at 1.42 to 1.47 Å, 1 Si at 1.78 Å and 1 Ti at 1.99 Å, where O had 1 Si at 1.65 Å, 1 Ti at 2.02 Å and 1 Ca at 2.47 Å (of which 1 Ca is now 3.07 Å away), and lies 1.0 Å off the site, and one O atom has moved 1.4 Å towards the defect's site.", "In the study in r²SCAN, the last hole at a charge of +3 is bound hardly more deeply, if at all, than one that traps itself in the perfect crystal, which gains 1.06 eV with its self-interaction avoided. So it may belong or pass to the host, and that charge may not be stable. In such a compound of Ti, HSE06's gap may be too wide as well as too narrow, and the levels' depths err with it."], "on_the_method": {"known_error": "Only two deep acceptors' levels were checked, which were 0.06 and 0.13 eV deeper than measured."}}, "run_times": {"this_property": ["Our DFT code, r²SCAN single point (16 atoms, 60 k-points): 15 s on 4 vCPUs (Intel Xeon).", "Our DFT code, HSE06 single point with band energies (16 atoms, 36 k-points, bands at 2 k-points): 55 s on 16 vCPUs (AMD EPYC).", "Our DFT code, r²SCAN single point with band energies (16 atoms, 120 k-points, bands at 4 k-points): 9 s on 16 vCPUs (AMD EPYC).", "Our DFT code, r²SCAN DFPT Γ-point phonons, permittivity and Born charges with their ground state (16 atoms, 60 k-points, further k-points of its own for the field's response): 39 s on 16 vCPUs (AMD EPYC).", "pydefect, finite-size charge corrections, 23 runs: 2 to 3 s each on 4 vCPUs, summing to 48 s.", "Its runs, timed or not, include those on the perfect crystal, and the semilocal search for the defect's structures."]}}